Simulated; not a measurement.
{"formula": "V2O3F", "space_group": "Cmcm", "property": "magnetocrystalline anisotropy and orbital moments", "method": {"name": "r²SCAN with spin–orbit coupling, in the projected form, by second variation, without the spins' canting", "program": "dft", "known_error": "Our tests hardly cover such a crystal, and so don't give its error. r²SCAN has no unique form for spins that can tilt. On 60 random magnets with small cells, in the DFT code but with older PAW data and coarser k-meshes, the spin–orbit part in its multicollinear form, which we trust less, differed from the projected form's by a median of 21%, and had the other sign for 6."}, "notes": ["These values belong to the calculated collinear order, which may well not be the real one, and another order would have others.", "In the calculated order, spins are opposed in all of the V1–V1 pairs at 2.88 Å and in none of the V2–V2 pairs at 3.02 Å. An element's sites are numbered as they come in the structure. The real crystal's pattern can be another.", "The anisotropy is for 0 K, and includes the dipolar energy. We haven't tested the orbital moments against measurements.", "The remaining notes are on the crystal's structure and ground state.", "In our tests on oxides, the gap in r²SCAN with a U missed measured ones by 0.5 eV on average, and was about as often too wide as too narrow.", "r²SCAN+U can choose the wrong magnetic order, or give one to a crystal that really has none."], "caution": "Some of these results are doubtful; see the notes after them.", "structure": {"cell": {"a": 6.281, "b": 7.183, "c": 5.753}, "sites": [["V", "4a", 0, 0, 0], ["V", "4c", 0, 0.435, 0.25], ["O", "4c", 0, 0.1946, 0.25], ["O", "8e", 0.3087, 0, 0], ["F", "4c", 0, 0.8103, 0.25]], "relaxed_in": "r²SCAN+U (U = 1 eV on V)", "starting_structure": "a calculated one from the Materials Project"}, "values": {"anisotropy_constant_MJ_per_m3": 0.076, "anisotropy_energy_meV_per_magnetic_atom": 0.015, "easy_axis": "[1 0.03 0]", "hard_axis": "[−0.04 1 0]", "direction_is_clear_of_the_known_error": false, "orbital_moments_μB": {"spins along [1 0.03 0]": {"V1": -0.036, "V2": -0.013}, "spins along c": {"V1": -0.025, "V2": -0.015}}}, "ground_state": {"method": "r²SCAN+U", "program": "dft", "energy_above_hull_meV_per_atom": 0, "magnetic_order": "antiferromagnetic", "kind_of_order_is_decided_in_this_method": false}, "notes_on_the_results": {"notes": ["These values may be far off, even in sign, since it is an insulator whose V has 2 of one spin's d orbitals, and none of the other's, over 80% full.", "Spin–orbit coupling is added to the collinear state by second variation. In r²SCAN the spin moments within atomic spheres are V1 ±1.40; V2 ±0.78; O1 ±0.05; O2 ±0.04 and 0.00 μB. This calculation leaves out the U, so its moments and gap differ from the ground state's. Without spin–orbit coupling, and on a rough k-mesh, the gap is about 0.8 eV.", "The easiest direction comes out as [1 0.03 0]. Spins along c cost 0.0154 meV per magnetic atom more, and along [−0.04 1 0], the hardest, 0.0756. The barrier between the first two is K = 0.076 MJ/m³. K is less than semilocal functionals usually miss by in an insulator, so which direction is easier isn't settled. The order has less symmetry than the crystal, and this is for the domain whose spins are reversed by the shortest step along [1 −1 0] and kept by that along [110].", "In meV per magnetic atom, the energy along c less that along [1 0.03 0] is made of +0.0098 from spin–orbit coupling in second variation and +0.0056 from the dipolar fields between the atoms (without a sample's shape). Half the change in each element's spin–orbit energy is V +0.0093, O +0.0017, F −0.0013. That splits what two elements cause together equally between them, and would add up to the first part if second order were exact.", "Orbital moments are means over a site's atoms, projected on orthogonalised (Löwdin) atomic orbitals, in second variation, and positive where parallel to the atom's spin.", "The dipolar part is summed over the spin density of the run without spin–orbit coupling. It leaves out each atom's field on itself, taking an atom to be all the points that lie nearest to it. With touching spheres as the atoms, it would be +0.0057 meV per magnetic atom, in place of +0.0056.", "In its projected form, r²SCAN sees the spin density only along the direction that is being tested, so a tilt of the spins away from that direction has no exchange field. Symmetry lets the spins cant when they lie along some of these directions. The projected form leaves out the energy of that canting, which can exceed the whole anisotropy, and reverse its sign. Second variation in the multicollinear form, which includes canting but can also give an ion a false anisotropy, above all one of spin ½, would make the whole energy along c less that along [1 0.03 0] +0.0125 meV per magnetic atom, in place of +0.0154.", "The finest k-mesh has 600 points, with a smearing of 0.05 eV. The directions are compared by their free energies at that smearing. The PAW data and the cutoff, of 627 eV, are the defaults of the DFT code.", "The remaining notes are on the crystal's structure and ground state.", "In its magnetic order, a distortion shifts atoms by up to 0.01 Å, which is averaged out in the structure that is given."]}, "run_times": {"this_property": ["r²SCAN single point, 2 runs (24 atoms, spin-polarised): 39 s (36 k-points) and 60 s (75 k-points) on 8 vCPUs (Intel Xeon).", "NumPy and SciPy, dipolar sum over the spin density: 15 s on 8 vCPUs (Intel Xeon).", "r²SCAN single point with force-theorem magnetic anisotropy, continued from the converged state, 2 runs (24 atoms, 75 k-points, 600-point k-mesh for the non-self-consistent bands, spin-polarised): 15 to 16 min each on 8 vCPUs (Intel Xeon).", "Together these used 4.4 vCPU-hours."]}}